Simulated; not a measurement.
{"formula": "K6Ti2OS6", "space_group": "P2_1/c", "property": "orbital make-up of the electronic states", "method": {"name": "r²SCAN+rVV10, with Löwdin's projections of the states", "program": "our DFT code", "known_error": "In our tests on 61 crystals, our DFT code and VASP agreed within 0.05 eV on a centre and 1 point on a share nine times in ten, but another choice of orbitals often changes a share by 10 to 60% of itself, and typically moves a centre by 0.1 eV, or by 0.3 for an early metal's d and 0.7 for a metal's p."}, "notes": ["Our DFT code projects the states on free atoms' orbitals, made orthogonal by Löwdin's method, and our own script averages over energy, so counts and shares are approximate.", "A shell's centre is the mean energy of the middle 80% of its filled states, over all its element's atoms, and its marks are the means around their 10% and 90% points. Its count includes its share of the bonds, so a formally empty shell has one too.", "What a shell has below the lowest energy that is counted, as in the 2s bands of N, O and F, is left out, so its count can be short.", "Energies are from the valence-band top, and states are counted down to −12 eV, or −17 for K 3p. A shell may have gaps between its marks, so its centre is a mean and needn't be a level. Weight in a distant band can pull a mark far out, and the centre too.", "The shares of the highest filled and the lowest empty state are means over any states that are degenerate with them. Those within 0.3 eV can differ, since a flatter band nearby can outweigh that state.", "The rest of the states lies in shells that aren't named, such as most elements' outer s, or in no orbital, as between the atoms. Most metals' empty p shells aren't projected on, so their neighbours' counts and shares take in part of that weight.", "The remaining notes are on the crystal's structure and ground state.", "The gap in r²SCAN+rVV10 is typically 20 to 30% too narrow, by our tests."], "structure": {"cell": {"a": 13.235, "b": 10.273, "c": 12.882, "beta": 105.29}, "sites": [["K", "4e", 0.0086, 0.1591, 0.3978], ["K", "4e", 0.0841, 0.0223, 0.1623], ["K", "4e", 0.2011, 0.7403, 0.4371], ["K", "4e", 0.2847, 0.2171, 0.5858], ["K", "4e", 0.4059, 0.5464, 0.8269], ["K", "4e", 0.4683, 0.1702, 0.8971], ["Ti", "4e", 0.1806, 0.1311, 0.7953], ["Ti", "4e", 0.3397, 0.6071, 0.2173], ["O", "4e", 0.2872, 0.045, 0.7576], ["S", "4e", 0.0345, 0.1462, 0.6557], ["S", "4e", 0.145, 0.0549, 0.9456], ["S", "4e", 0.2218, 0.7302, 0.6966], ["S", "4e", 0.2456, 0.1689, 0.3353], ["S", "4e", 0.3764, 0.5715, 0.0601], ["S", "4e", 0.492, 0.6498, 0.3424]], "relaxed_in": "r²SCAN+rVV10", "starting_structure": "a measured one from the Crystallography Open Database"}, "values": {"filled_shells": {"K 3p": {"electrons_per_atom": 6.0, "centre_eV": -12.75, "lower_mark_eV": -13.1, "upper_mark_eV": -12.5}, "Ti 3d": {"electrons_per_atom": 2.5, "centre_eV": -1.99, "lower_mark_eV": -5.9, "upper_mark_eV": -1.0}, "O 2p": {"electrons_per_atom": 4.9, "centre_eV": -3.66, "lower_mark_eV": -4.3, "upper_mark_eV": -2.3}, "S 3p": {"electrons_per_atom": 5.0, "centre_eV": -1.09, "lower_mark_eV": -1.9, "upper_mark_eV": -0.2}}, "shares_within_0.3_eV_of_the_valence_band_top_percent": {"S 3p": 96, "Ti 3d": 1, "O 2p": 1, "the rest": 3}, "shares_within_0.3_eV_of_the_conduction_band_bottom_percent": {"Ti 3d": 77, "S 3p": 14, "the rest": 9}, "shares_of_the_highest_filled_state_percent": {"S 3p": 96, "Ti 3d": 1, "the rest": 2}, "shares_of_the_lowest_empty_state_percent": {"Ti 3d": 78, "S 3p": 11, "the rest": 12}}, "ground_state": {"method": "r²SCAN+rVV10", "program": "our DFT code", "energy_above_hull_meV_per_atom": 0, "magnetic_order": "none"}, "notes_on_the_results": {"notes": ["The highest energy at which K 3p holds most of the states is −12.41 eV, and the next band begins 1.20 eV above that."]}, "run_times": {"this_property": ["Our DFT code, r²SCAN+rVV10 single point with density of states (60 atoms, 3×3×3 k-mesh, 150-point k-mesh for the density of states): 6.5 min on 16 vCPUs (AMD EPYC)."]}}